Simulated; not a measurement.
{"formula": "Bi2Te3", "space_group": "Fmm2", "property": "band gap under pressure", "method": {"name": "r²SCAN+rVV10, from cells of slightly less and more volume with the shape and atoms relaxed, at 0 K", "program": "dft", "known_error": "In our tests of r²SCAN on nine mostly stiff crystals without moments, the gap's dE/d ln V was on average 1.0 eV from the measured one and its dE/dP 7 meV per GPa, though a soft crystal's error per GPa can be many times that."}, "notes": ["Its molecules, chains or layers are only weakly bound to one another, so the modulus, and any slope per GPa, is rough.", "The remaining notes are on the crystal's structure and ground state.", "The ground state's two gaps alone don't show whether spin–orbit coupling has inverted the bands.", "Without spin–orbit coupling, the gap in r²SCAN+rVV10 of a compound of Pb, Bi or Po can be far wider than the real one, as it is in PbTe and Bi₂Te₃.", "With spin–orbit coupling a gap in r²SCAN+rVV10 is usually too narrow, unless the bands are inverted, so it needn't be nearer the real one than the gap without."], "caution": "Some of these results are doubtful; see the notes after them.", "structure": {"cell": {"a": 4.393, "b": 21.723, "c": 7.517}, "sites": [["Bi", "8c", 0, 0.0962, 0], ["Te", "4a", 0, 0, 0.3337], ["Te", "8c", 0, 0.1754, 0.6642]], "relaxed_in": "r²SCAN+rVV10", "starting_structure": "a calculated one from the Alexandria database"}, "values": {"gap_slope_with_pressure_meV_per_GPa": -135, "gap_slope_with_log_volume_eV": 3.48, "least_direct_gap_slope_with_log_volume_eV": 3.48, "hydrostatic_bulk_modulus_GPa": 25.7}, "measured": ["Measured on Bi2Te3 (R-3m): bulk modulus 28.1 GPa (powder, equation-of-state fit below 3.2 GPa).", "Measured on Bi2Te3 (R-3m): bulk modulus 37.4 GPa (at room temperature).", "Measured on Bi2Te3 (R-3m): pressure slope of the gap -20 meV/GPa."], "ground_state": {"method": "r²SCAN+rVV10", "program": "dft", "energy_above_hull_meV_per_atom": 16, "band_gap_eV": 0.65, "band_gap_with_spin_orbit_eV": 0.14, "magnetic_order": "none"}, "notes_on_the_results": {"notes": ["With 2% less and more volume (steps of 0.02 in ln V), and the shape and atoms relaxed, the pressure changes by +0.57 and −0.46 GPa, which is a bulk modulus of 25.7 GPa. Each 1% of volume changes a by 0.14%, b by 0.55% and c by 0.31%.", "The r²SCAN+rVV10 gap changes by −71 meV when squeezed and by +68 meV when stretched, so dE/d ln V is 3.48 eV and dE/dP is −135.2 meV per GPa.", "The gap stays direct, so the least direct gap has nearly the same slope.", "In this method a strain lowers the structure's energy, so it is mechanically unstable, and these results are for it with its symmetry kept.", "Spin–orbit coupling more than halves the gap in r²SCAN+rVV10, so these values, which leave it out, may be far off.", "The remaining notes are on the crystal's structure and ground state.", "The crystal's relaxation moved far from the starting structure.", "The crystal's relaxation began in space group C2 with 5 atoms in the primitive cell, and ended within 0.03 Å of the higher symmetry of space group Fmm2.", "The crystal lies 16 meV per atom above another structure of this formula, a measured one (COD 9012064) in space group R-3m."]}, "run_times": {"this_property": ["r²SCAN+rVV10 relaxation in a fixed cell, 9 runs (5 atoms, 243 k-points): from 9 s (1 step) to 17 s (5 steps) on 16 vCPUs (AMD EPYC), summing to 2.1 min.", "r²SCAN+rVV10 single point with band energies, 3 runs (5 atoms, 147 k-points): from 14 s (bands at 49 k-points) to 20 s (bands at 80 k-points) on 4 vCPUs (AMD EPYC), summing to 53 s.", "Together these used 37 vCPU-minutes."]}}